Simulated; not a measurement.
{"formula": "HoTaO4", "space_group": "C2/c", "property": "point defect", "of": {"defect": "interstitial Ta"}, "method": {"name": "HSE06 supercell at one k-point, with the atoms held where r²SCAN left them after a search in PBEsol, and corrected for its size", "program": "VASP 6.6.1, with our DFT code for the band gap and the permittivities, and pydefect 0.10.1 for the correction"}, "notes": ["Charges from +5 to −1 were calculated, in a supercell of 60 atoms whose images lie 9.8 Å apart. There, at one mean-value k-point, away from Γ, VASP relaxed 20 defect structures with PBEsol, and then, with r²SCAN, the best at each charge that the defect held. A relaxation stops, often at its first step in the second functional, once it is predicted to gain under 4 meV more in the first or 8 meV in the second, and that gain is counted. One that runs out of steps may have up to 50 meV left. The size correction (after Kumagai and Oba) uses a static permittivity of 13 to 29 by axis.", "Each charge's spin was chosen at a k-point that splits degenerate levels, and in PBEsol unless another came close there, so a higher one may be the true one. Only its likeliest places were calculated, so a lower one may have been missed. Only the nearest neighbours are listed, so longer bonds may be left out.", "In such a compound of Ta, HSE06's gap may be too wide as well as too narrow, and the levels' depths err with it.", "The remaining notes are on the crystal's structure and ground state.", "Ho is calculated as trivalent, with its 4f electrons held in the core, so their moment and levels are left out. Its PAW file is pslibrary's, regenerated with an added f projector that was set by agreement with VASP.", "The gap in r²SCAN is usually too narrow, but the 4f levels that are left out, above all Pr's and Tb's, can really lie inside a wide gap, and make the real one narrower still.", "The ground state's values with spin–orbit coupling are our DFT code's without it, plus the changes that VASP finds in r²SCAN, since our DFT code can't add it with our PAW files that hold 4f electrons in the core."], "caution": "Some of these results are doubtful; see the notes after them.", "values": {"host_band_gap_eV": 5.72, "stable_charges": [5, 3, 1, 0, -1], "further_charges_may_be_stable": true, "transition_levels": [{"charges": "+5/+3", "above_valence_band_eV": 3.03, "below_conduction_band_eV": 2.69}, {"charges": "+3/+1", "above_valence_band_eV": 3.65, "below_conduction_band_eV": 2.07}, {"charges": "+1/0", "above_valence_band_eV": 4.4, "below_conduction_band_eV": 1.32}, {"charges": "0/-1", "above_valence_band_eV": 4.7, "below_conduction_band_eV": 1.02}]}, "structure": {"cell": {"a": 6.963, "b": 10.901, "c": 5.048, "beta": 130.83}, "sites": [["Ho", "4e", 0, 0.1312, 0.25], ["Ta", "4e", 0, 0.6026, 0.25], ["O", "8f", 0.1587, 0.2894, 0.6604], ["O", "8f", 0.2442, 0.4687, 0.2133]], "relaxed_in": "r²SCAN", "starting_structure": "a calculated one from the Materials Project"}, "ground_state": {"method": "r²SCAN", "program": "our DFT code", "energy_above_hull_meV_per_atom": 0, "magnetic_order_without_4f_moments": "none"}, "notes_on_the_results": {"notes": ["VASP then ran HSE06 on seven of the defect's structures and on the perfect cell, with the atoms held. Those are the states that were stable in r²SCAN or might become so, with any other spin that lay lowest in PBEsol but that neither of the two could hold, and the hybrid hasn't tested any other charge. The valence-band top is the perfect cell's highest level, moved by r²SCAN's step from its k-point to the true top, and the gap of 5.7 eV is HSE06's by our DFT code. These values leave out spin–orbit coupling, which narrows the ground state's gap by 0.04 eV. The 4f electrons of Ho are held in the core, so any band edge, level or trapping that they would bring is left out.", "As the Fermi level rises through the gap, the defect's charge goes from +5 to +3, then +1, then 0, then −1. (+5/+3) lies 3.03 eV above the valence-band top and 2.69 eV below the conduction-band bottom. It takes more than one electron at once (negative U), and there the charge +4 lies 0.12 eV higher. (+3/+1) lies 3.65 eV above the valence-band top and 2.07 eV below the conduction-band bottom. It takes more than one electron at once, but there the charge +2 lies 0.02 eV higher, so near that a negative U isn't shown. (+1/0) lies 4.40 eV above the valence-band top and 1.32 eV below the conduction-band bottom. (0/−1) lies 4.70 eV above the valence-band top and 1.02 eV below the conduction-band bottom.", "Counting from the valence-band top, the study from r²SCAN's energies, in the same gap, has (+5/+3) at 3.07 eV; (+3/+2) at 3.60 eV; (+2/+1) at 3.60 eV; (+1/0) at 4.35 eV; (0/−1) at 4.68 eV.", "At a charge of +3, it has 6 O at 1.97 to 2.25 Å. At a charge of +1, it has 6 O at 2.06 to 2.26 Å. At a charge of +5, it has 6 O at 1.85 to 2.08 Å, and one Ta atom has moved 1.1 Å away from it. At a charge of 0, with one unpaired electron and 83% of the atoms' spin on three Ta, it has 6 O at 2.10 to 2.24 Å. At a charge of −1, it has 6 O at 2.09 to 2.29 Å and 1 Ta at 2.54 Å.", "Where Ta has a partly filled d or f shell, its levels are less sure, since its structures and spins come from semilocal functionals, and a hybrid too can misplace such a shell. At a charge of +5 the correction for the cell's size is 3.5 eV. It takes the charge as a point, and hasn't been tested here at so high a charge, so what rests on that state is less sure than usual.", "Another form of this crystal is 3 meV per atom lower, so this one may be unstable to a distortion that this supercell can't hold."], "on_the_method": {"known_error": "This sort of defect wasn't checked systematically, but donors' levels deeper than 0.1 eV were 0.3 eV from measured ones on average, and anion vacancies' 0.5 eV."}}, "run_times": {"this_property": ["Our DFT code, r²SCAN single point (12 atoms, 75 k-points): 6 s on 4 vCPUs (AMD EPYC 9R45).", "Our DFT code, HSE06 single point with band energies (12 atoms, 45 k-points, bands at 4 k-points): 52 s on 16 vCPUs (Intel Xeon).", "Our DFT code, r²SCAN single point with band energies (12 atoms, 147 k-points, bands at 4 k-points): 11 s on 4 vCPUs (Intel Xeon 6975P-C).", "Our DFT code, r²SCAN DFPT Γ-point phonons, permittivity and Born charges with their ground state (12 atoms, 75 k-points, 144-point k-mesh for the field's response in a reduced basis, 672-point k-mesh for the sum of the electric susceptibility): 11 min on 4 vCPUs (Intel Xeon 6975P-C).", "pydefect, finite-size charge corrections, 29 runs: 2 to 4 s each on 4 vCPUs (AMD EPYC), summing to 76 s.", "Its runs, timed or not, include those on the perfect crystal, and the semilocal search for the defect's structures."]}}